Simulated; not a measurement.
{"material": "amorphous Si₃N₄", "defect": "N vacancy", "method": "These results are calculated by density functional theory, in the hybrid HSE06 unless a key names another functional. The film is modelled by 6 periodic cells, with no surface, which were chosen from 32 for a low energy, a wide gap and few dangling bonds. First learned NEP potentials quenched them from the melt at about 20 K/ps and a chosen density, with springs against gas molecules, and the learned PET-MAD-S 1.6 annealed those. r²SCAN then aged each by keeping whichever of over 100 local disturbances lowered it, and r²SCAN+rVV10 relaxed it to zero stress. Plain r²SCAN then relaxed its atoms once more. Each site is a random N atom of a cell. The film only relaxes about the defect, and isn't melted or annealed with it. The search can move the defect by a bond or more, and to another place at each charge. Our plane-wave PAW DFT code relaxed each charge at fixed volume and spin, first in r²SCAN (500 eV) from distorted starts and from the neighbouring charges' structures, and then in HSE06 (450 eV) from the best of those, and at some sites also from the bond that two holes make in the cell with nothing added, at Γ. Spin–orbit coupling and zero-point motion are left out. Charged cells have Kumagai and Oba's correction, and vertical levels that of Gake et al., both in our own code, with the film's dielectric constants from perturbation theory in r²SCAN, at Γ in one to three of its cells. A carrier that is trapped away from the defect gets a point charge of its own, even in a neutral cell. Where such a neutral has one pair and no spin, the defect's point charge is shifted by the dipole of the ions' moves. With a distant carrier the correction is rough, and can be off by more than the error stated below.", "known_error": "In our tests, mostly on vacancies, H and main-group guests in oxides and nitrides, a site's thermodynamic level in HSE06 moved by 0.05 eV in VASP at the same structures (root mean square), by 0.2 in a cell four times as large, and by 0.2 with 60% more starts, which moved a mean of six sites by 0.1. Most hardly moved, and a few by 1 eV or more. Those starts moved HSE06's vertical levels by 0.4 eV, and formation energies in both HSE06 and r²SCAN by 0.2, apart from two sites in Si₃N₄. Where we compared them, HSE06's gaps of such cells lay from about 1.5 eV under measured ones (SiO₂ and AlN) to about 1 over (Nb₂O₅), so whether a level near an edge is in a real film's gap isn't settled.", "check_against_measurements": "We found no measured level of an identified defect in an amorphous nitride. In HSE06, eleven vertical levels in amorphous oxides were 0.9 eV from measured absorption, photoemission and detrapping energies (root mean square), which misses our bar of 0.6, though an absorption also has the attraction that these leave out. The error in a change was 1.2 eV, against 2.1 for predicting none. HSE06's thermodynamic levels in two silicate glasses failed against redox potentials in melts: under 80% of pairs were in order, and changes were worse than predicting none. A melt compensates each charge and these cells don't, and the errors follow the defect's charge, by about 1 eV for each unit.", "warnings": ["Some of these results are doubtful; see the notes after them."], "definitions": "A level is the Fermi level at which two relaxed charges are equal in energy, whatever barrier lies between them. A vertical level keeps the atoms of its first charge, and has no attraction between electron and hole. Each method's edges are its own highest filled and lowest empty levels of the same cell with nothing added. They can be tail states, and they and the film's own traps can lie on the miscoordinated atoms that a fast quench leaves. U is the level at which a charge gains an electron less that at which it loses one. It is given only at sites where every carrier is on or beside the defect, so its mean needn't be the difference of the mean levels. A carrier counts as spread if under about half of it lies in a sphere of 15 atoms' volume. So small a cell can't hold a shallow, hydrogen-like state. A state with no unpaired electron is spin-restricted. Each method has its own state of each charge, which is the lowest that it found before any correction, except that one with a spread carrier has to be 0.7 eV lower to count, and one with a carrier trapped elsewhere 0.5 eV. Charges that weren't tried can be lower, as the film itself can trap further carriers. A bond is any contact within 0.45 Å of the covalent radii's sum that no third atom bridges at over 80°. But two cations, or two anions, that have two N or O neighbours in common count as bonded only if they share a filled orbital near the gap. Formation energies have the Fermi level at the method's own valence edge, and exchange atoms with N₂ molecules. They leave out what the glass itself gained, where undoing the defect shows a gain. That as first relaxed is of the vacancy where it was made, with no search. An atom's spin or share is that in its Voronoi cell. Where a state lists contacts between the film's cations, two that have an N or O neighbour in common appear only if they share a filled orbital near the gap. A real bond can be missing from that list.", "charges_tried": ["+3", "+2", "+1", "0", "−1"], "site": "1 of 12", "place_angstrom": [2.66, 7.0, 5.89], "bonds_of_the_N_that_was_there_in_r2scan": "Si at 1.71, Si at 1.74, Si at 1.81 Å", "the_host_cells_atoms_by_number_of_bonds_in_r2scan": {"N": {"2": 2, "3": 59, "4": 3}, "Si": {"4": 47, "5": 1}}, "structure_before_relaxing_made_from_the_r2scan_host": {"lattice_angstrom": [[10.575, -0.064, 0.261], [-0.064, 10.598, 0.263], [0.263, 0.264, 11.013]], "positions_angstrom": {"N1": [5.86, 10.84, 11.1], "N2": [1.04, 10.21, 10.11], "N3": [1.37, 6.85, 0.72], "N4": [6.43, 2.37, 1.78], "N5": [6.8, 9.66, 8.43], "N6": [8.39, 6.2, 10.45], "N7": [9.11, 1.7, 3.11], "N8": [3.41, 5.21, 10.64], "N9": [2.42, 2.71, 6.55], "N10": [6.67, 8.37, 11.04], "N11": [2.14, 8.82, 8.37], "N12": [4.31, 4.57, 7.54], "N13": [10.57, 7.93, 3.21], "N14": [2.46, 6.14, 8.75], "N15": [5.8, 4.85, 0.33], "N16": [7.61, 4.13, 3.67], "N17": [10.26, 10.36, 1.89], "N18": [6.0, 1.8, 7.98], "N19": [4.03, 0.7, 6.29], "N20": [7.78, 2.88, 6.27], "N21": [1.61, 2.52, 3.01], "N22": [7.38, 2.46, 10.07], "N23": [0.66, 5.0, 5.82], "N24": [8.38, 9.47, 3.97], "N25": [6.26, 0.21, 5.34], "N26": [8.85, 6.24, 7.53], "N27": [10.48, 2.3, 5.57], "N28": [8.78, 1.52, 8.12], "N29": [8.35, 6.68, 4.36], "N30": [3.2, 0.76, 8.81], "N31": [2.04, 1.33, 0.42], "N32": [7.31, 10.53, 1.84], "N33": [10.16, 8.44, 5.83], "N34": [1.06, 0.19, 6.83], "N35": [1.49, 5.61, 3.24], "N36": [4.04, 6.52, 1.69], "N37": [0.43, 5.0, 10.42], "N38": [5.37, 7.15, 4.33], "N39": [10.44, 2.09, 10.45], "N40": [3.53, 3.65, 1.97], "N41": [6.86, 6.54, 2.11], "N42": [10.54, 3.8, 8.13], "N43": [7.3, 8.27, 6.18], "N44": [0.49, 6.99, 7.58], "N45": [6.46, 5.39, 5.93], "N46": [9.54, 5.72, 2.01], "N47": [3.12, 4.54, 4.73], "N48": [3.68, 8.89, 10.78], "N49": [2.29, 3.32, 9.22], "N50": [8.63, 10.54, 10.34], "N51": [7.07, 4.43, 8.45], "N52": [9.64, 9.11, 8.41], "N53": [4.94, 8.86, 2.1], "N54": [4.69, 2.59, 10.42], "N55": [8.99, 0.14, 5.95], "N56": [4.15, 0.78, 2.23], "N57": [5.3, 2.98, 5.49], "N58": [3.76, 9.32, 4.57], "N59": [6.28, 6.78, 8.38], "N60": [2.3, 9.06, 2.24], "N61": [4.75, 8.52, 6.75], "N62": [8.3, 3.71, 0.99], "N63": [0.56, 10.64, 4.13], "Si64": [5.8, 1.62, 9.67], "Si65": [0.72, 9.53, 2.73], "Si66": [7.63, 9.87, 5.49], "Si67": [2.42, 4.09, 3.21], "Si68": [3.72, 9.75, 2.94], "Si69": [4.95, 8.96, 0.35], "Si70": [2.12, 7.3, 7.59], "Si71": [2.7, 9.78, 9.67], "Si72": [0.77, 0.85, 11.01], "Si73": [4.17, 4.9, 0.93], "Si74": [7.39, 2.81, 8.03], "Si75": [10.58, 10.13, 5.98], "Si76": [6.89, 6.89, 5.23], "Si77": [8.92, 1.62, 9.87], "Si78": [9.34, 8.07, 4.35], "Si79": [0.84, 3.38, 6.35], "Si80": [9.26, 5.02, 0.46], "Si81": [5.87, 5.29, 7.54], "Si82": [10.4, 5.42, 7.49], "Si83": [5.35, 7.23, 2.63], "Si84": [7.79, 5.95, 8.82], "Si85": [7.97, 2.89, 2.5], "Si86": [0.63, 3.56, 9.45], "Si87": [6.81, 3.87, 5.22], "Si88": [6.26, 8.34, 7.6], "Si89": [1.91, 5.74, 4.95], "Si90": [9.7, 7.76, 7.34], "Si91": [5.56, 1.5, 6.33], "Si92": [8.32, 10.19, 8.65], "Si93": [6.71, 3.36, 0.37], "Si94": [8.81, 0.06, 2.5], "Si95": [3.34, 4.7, 8.97], "Si96": [7.46, 9.94, 11.36], "Si97": [8.1, 5.7, 3.0], "Si98": [3.16, 2.06, 9.98], "Si99": [0.45, 6.52, 2.19], "Si100": [6.74, 6.39, 0.4], "Si101": [1.89, 6.0, 10.43], "Si102": [9.05, 1.78, 6.37], "Si103": [2.88, 2.01, 1.82], "Si104": [3.81, 3.69, 6.05], "Si105": [0.2, 1.76, 3.68], "Si106": [4.66, 10.0, 5.84], "Si107": [2.61, 1.06, 7.12], "Si108": [0.65, 9.73, 8.48], "Si109": [2.79, 7.73, 1.17], "Si110": [4.08, 7.78, 5.33], "Si111": [5.81, 0.81, 1.54]}}, "gap_in_hse06_ev": 4.44, "gap_in_r2scan_ev": 3.48, "levels": [{"charges": "+3/+2", "above_valence_edge_in_hse06_ev": 0.39, "below_conduction_edge_in_hse06_ev": 4.05, "above_valence_edge_in_r2scan_ev": -0.28}, {"charges": "+2/+1", "above_valence_edge_in_hse06_ev": -0.14, "below_conduction_edge_in_hse06_ev": 4.57, "above_valence_edge_in_r2scan_ev": -0.71, "notes_on_hse06": ["Here it lies below the valence edge, so charge +2 is at best metastable."]}, {"charges": "+1/0", "above_valence_edge_in_hse06_ev": 2.06, "below_conduction_edge_in_hse06_ev": 2.38, "above_valence_edge_in_r2scan_ev": 1.36}, {"charges": "0/−1", "above_valence_edge_in_hse06_ev": 2.39, "below_conduction_edge_in_hse06_ev": 2.05, "above_valence_edge_in_r2scan_ev": 1.76}, {"charges": "+3/+1", "above_valence_edge_in_hse06_ev": 0.12, "below_conduction_edge_in_hse06_ev": 4.31, "above_valence_edge_in_r2scan_ev": -0.5}], "vertical_levels": [{"from_charge": "+3", "to_charge": "+2", "above_valence_edge_in_hse06_ev": 2.23, "below_conduction_edge_in_hse06_ev": 2.2}, {"from_charge": "+2", "to_charge": "+1", "above_valence_edge_in_hse06_ev": 0.88, "below_conduction_edge_in_hse06_ev": 3.56}, {"from_charge": "0", "to_charge": "+1", "above_valence_edge_in_hse06_ev": 0.67, "below_conduction_edge_in_hse06_ev": 3.77}, {"from_charge": "0", "to_charge": "−1", "above_valence_edge_in_hse06_ev": 3.56, "below_conduction_edge_in_hse06_ev": 0.88}, {"from_charge": "−1", "to_charge": "0", "above_valence_edge_in_hse06_ev": 1.32, "below_conduction_edge_in_hse06_ev": 3.12}], "u_by_charge_in_hse06_ev": {"+2": -0.53, "+1": 2.19, "0": 0.33}, "neutral_formation_energy_as_first_relaxed_in_hse06_ev": 4.47, "neutral_formation_energy_as_first_relaxed_in_r2scan_ev": 4.55, "states_in_hse06": [{"charge": "+3", "unpaired_electrons": 0, "lowest_of_the_charges_tried_at_fermi_levels": "below 0.12 eV", "formation_energy_in_hse06_ev": 1.85, "formation_energy_in_r2scan_ev": 3.96, "correction_included_in_hse06_ev": 1.67, "N_atoms_that_moved_over_1.2_angstrom_and_may_have_moved_the_defect": 1, "new_bonds_between_anions": ["N14–N44 at 1.45 Å"], "shortest_new_or_shortened_unbridged_contacts_between_the_films_cations": ["Si89–Si110 at 2.55 Å"], "other_minima": [{"uncorrected_energy_over_this_in_hse06_ev": 1.02, "unpaired_electrons": 0}, {"uncorrected_energy_over_this_in_hse06_ev": 1.11, "unpaired_electrons": 0}], "unpaired_electrons_tried_in_either_method": [0], "starts": {"HSE06": 4, "r²SCAN": 12}, "largest_force_ev_per_angstrom": 0.035, "relaxed_positions_of_atoms_that_moved_over_0.15_angstrom": {"N8": [3.34, 5.58, 10.36], "N12": [4.47, 4.51, 7.52], "N14": [1.38, 6.34, 8.69], "N23": [1.01, 5.26, 6.06], "N25": [6.22, 0.03, 5.41], "N26": [9.29, 6.38, 7.81], "N37": [0.37, 4.88, 10.54], "N40": [3.38, 3.73, 1.75], "N43": [7.49, 8.18, 6.31], "N44": [2.66, 6.26, 8.02], "N51": [7.3, 4.41, 8.4], "N59": [6.46, 6.71, 8.38], "N61": [4.62, 8.26, 6.82], "Si70": [3.22, 7.82, 7.78], "Si71": [2.67, 9.94, 9.75], "Si73": [4.06, 4.99, 0.75], "Si81": [6.04, 5.21, 7.56], "Si82": [10.79, 5.53, 7.82], "Si84": [7.99, 5.9, 8.88], "Si88": [6.36, 8.26, 7.7], "Si89": [2.12, 5.83, 4.88], "Si90": [9.23, 7.94, 7.15], "Si95": [3.35, 4.8, 8.8], "Si101": [1.65, 6.03, 10.43], "Si110": [3.97, 7.57, 5.05]}}, {"charge": "+2", "unpaired_electrons": 1, "carriers": "on or beside the defect", "formation_energy_in_hse06_ev": 2.24, "formation_energy_in_r2scan_ev": 3.68, "correction_included_in_hse06_ev": 0.69, "shortest_new_or_shortened_unbridged_contacts_between_the_films_cations": ["Si89–Si110 at 2.41 Å"], "atoms_with_most_spin": [{"atom": "N44", "spin": 0.46, "from_where_the_vacancy_was_made_angstrom": 1.9, "bonds": "Si at 1.71, Si at 1.72, Si at 1.96 Å"}, {"atom": "N33", "spin": 0.36, "from_where_the_vacancy_was_made_angstrom": 3.6, "bonds": "Si at 1.70, Si at 1.76, Si at 1.79 Å"}], "other_minima": [{"uncorrected_energy_over_this_in_hse06_ev": 0.22, "unpaired_electrons": 1}, {"uncorrected_energy_over_this_in_hse06_ev": 2.07, "unpaired_electrons": 1, "carriers": "some trapped elsewhere in the film"}], "unpaired_electrons_tried_in_either_method": [1], "starts": {"HSE06": 4, "r²SCAN": 27}, "largest_force_ev_per_angstrom": 0.045, "relaxed_positions_of_atoms_that_moved_over_0.15_angstrom": {"N8": [3.43, 5.56, 10.37], "N11": [2.15, 8.88, 8.67], "N14": [1.98, 6.09, 8.5], "N19": [3.97, 0.52, 6.4], "N23": [1.07, 5.06, 5.89], "N25": [6.1, -0.01, 5.44], "N26": [9.46, 6.3, 7.9], "N33": [10.01, 8.49, 5.83], "N40": [3.41, 3.7, 1.74], "N42": [10.71, 3.85, 8.1], "N43": [7.1, 8.21, 6.13], "N44": [1.03, 7.43, 6.81], "N47": [3.25, 4.47, 4.58], "N51": [7.26, 4.4, 8.37], "N58": [3.66, 9.21, 4.53], "N59": [6.53, 6.71, 8.4], "N61": [4.01, 8.05, 6.71], "Si70": [2.53, 7.67, 7.63], "Si71": [2.69, 9.94, 9.87], "Si73": [4.12, 4.96, 0.76], "Si76": [6.76, 6.82, 5.16], "Si82": [11.06, 5.57, 7.65], "Si84": [8.07, 5.86, 8.83], "Si88": [6.63, 8.24, 7.74], "Si89": [2.13, 5.79, 4.76], "Si90": [9.99, 7.82, 7.39], "Si91": [5.49, 1.35, 6.37], "Si95": [3.24, 4.78, 8.84], "Si106": [4.45, 9.75, 5.92], "Si110": [3.78, 7.53, 5.01]}}, {"charge": "+1", "unpaired_electrons": 0, "carriers": "on or beside the defect", "lowest_of_the_charges_tried_at_fermi_levels": "above 0.12 eV and below 2.06 eV", "formation_energy_in_hse06_ev": 2.1, "formation_energy_in_r2scan_ev": 2.97, "correction_included_in_hse06_ev": 0.16, "shortest_new_or_shortened_unbridged_contacts_between_the_films_cations": ["Si89–Si110 at 2.39 Å"], "unpaired_electrons_tried_in_either_method": [0, 2], "starts": {"HSE06": 2, "r²SCAN": 35}, "largest_force_ev_per_angstrom": 0.009, "relaxed_positions_of_atoms_that_moved_over_0.15_angstrom": {"N8": [3.45, 5.53, 10.41], "N11": [2.15, 8.87, 8.67], "N14": [2.02, 6.05, 8.56], "N19": [3.97, 0.51, 6.4], "N23": [1.09, 5.04, 5.91], "N25": [6.1, 0.0, 5.44], "N26": [9.49, 6.31, 7.87], "N33": [9.84, 8.55, 5.81], "N38": [5.27, 7.04, 4.25], "N40": [3.43, 3.69, 1.77], "N42": [10.72, 3.86, 8.12], "N43": [7.02, 8.23, 6.1], "N44": [1.09, 7.38, 6.79], "N47": [3.26, 4.49, 4.6], "N51": [7.27, 4.42, 8.37], "N59": [6.56, 6.71, 8.39], "N61": [4.01, 8.04, 6.72], "Si70": [2.5, 7.64, 7.63], "Si71": [2.69, 9.92, 9.86], "Si73": [4.13, 4.96, 0.79], "Si76": [6.73, 6.82, 5.15], "Si82": [11.12, 5.62, 7.66], "Si84": [8.11, 5.88, 8.81], "Si88": [6.63, 8.24, 7.72], "Si89": [2.12, 5.81, 4.79], "Si90": [10.07, 7.81, 7.28], "Si91": [5.48, 1.35, 6.36], "Si92": [8.47, 10.25, 8.55], "Si106": [4.47, 9.73, 5.93], "Si110": [3.77, 7.53, 5.02]}}, {"charge": "0", "unpaired_electrons": 1, "carriers": "on or beside the defect", "lowest_of_the_charges_tried_at_fermi_levels": "above 2.06 eV and below 2.39 eV", "formation_energy_in_hse06_ev": 4.16, "formation_energy_in_r2scan_ev": 4.32, "shortest_new_or_shortened_unbridged_contacts_between_the_films_cations": ["Si89–Si110 at 2.54 Å"], "atoms_with_most_spin": [{"atom": "Si70", "spin": 0.53, "from_where_the_vacancy_was_made_angstrom": 2.0, "bonds": "N at 1.66, N at 1.66, N at 1.82 Å"}, {"atom": "N61", "spin": 0.12, "from_where_the_vacancy_was_made_angstrom": 2.6, "bonds": "Si at 1.75, Si at 1.80, Si at 1.81 Å"}], "other_minima": [{"uncorrected_energy_over_this_in_hse06_ev": 0.31, "unpaired_electrons": 1}], "unpaired_electrons_tried_in_either_method": [1], "starts": {"HSE06": 2, "r²SCAN": 33}, "largest_force_ev_per_angstrom": 0.012, "relaxed_positions_of_atoms_that_moved_over_0.15_angstrom": {"N8": [3.42, 5.48, 10.43], "N11": [2.14, 8.81, 8.64], "N14": [1.85, 5.92, 8.68], "N23": [1.13, 5.04, 5.97], "N26": [9.37, 6.3, 7.83], "N33": [9.99, 8.55, 5.76], "N37": [0.39, 4.87, 10.55], "N40": [3.42, 3.71, 1.79], "N44": [0.97, 7.3, 6.9], "N47": [3.28, 4.52, 4.63], "N59": [6.48, 6.77, 8.35], "N61": [4.72, 8.36, 6.69], "Si70": [2.37, 7.4, 7.78], "Si71": [2.69, 9.87, 9.82], "Si73": [4.13, 4.95, 0.8], "Si82": [11.0, 5.58, 7.69], "Si84": [8.0, 5.94, 8.8], "Si89": [2.19, 5.86, 4.89], "Si90": [9.97, 7.8, 7.26], "Si95": [3.2, 4.72, 8.89], "Si101": [1.75, 5.95, 10.48], "Si110": [3.99, 7.62, 5.21]}}, {"charge": "−1", "unpaired_electrons": 0, "carriers": "on or beside the defect", "lowest_of_the_charges_tried_at_fermi_levels": "above 2.39 eV", "formation_energy_in_hse06_ev": 6.54, "formation_energy_in_r2scan_ev": 6.09, "correction_included_in_hse06_ev": 0.24, "shortest_new_or_shortened_unbridged_contacts_between_the_films_cations": ["Si89–Si110 at 2.52 Å", "Si70–Si110 at 2.56 Å"], "unpaired_electrons_tried_in_either_method": [0], "starts": {"HSE06": 1, "r²SCAN": 44}, "largest_force_ev_per_angstrom": 0.025, "relaxed_positions_of_atoms_that_moved_over_0.15_angstrom": {"N8": [3.41, 5.49, 10.42], "N11": [2.21, 8.77, 8.58], "N14": [1.89, 5.94, 8.61], "N23": [1.1, 5.06, 5.93], "N26": [9.34, 6.29, 7.84], "N33": [9.99, 8.56, 5.74], "N40": [3.41, 3.68, 1.77], "N44": [0.89, 7.32, 6.91], "N47": [3.24, 4.52, 4.59], "N58": [3.67, 9.25, 4.66], "N59": [6.48, 6.79, 8.36], "Si70": [2.42, 7.41, 7.56], "Si73": [4.1, 4.95, 0.8], "Si82": [11.0, 5.6, 7.66], "Si84": [7.98, 5.95, 8.82], "Si89": [2.13, 5.9, 4.79], "Si90": [9.91, 7.81, 7.25], "Si95": [3.2, 4.73, 8.87], "Si110": [3.87, 7.61, 5.45]}}], "notes_on_the_results": {"warnings": ["In Si₃N₄, in both HSE06 and r²SCAN, a longer search lowered a few sites of defects in place of N by 2 eV or more, as the network rebonded about them, so these formation energies are the least settled."]}}